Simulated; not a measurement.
{"series": "H at one Ga vacancy (at Ga12, a vacancy of Ga) in a stack of amorphous HfO₂ on amorphous InGa₃Zn₂O₈, by the number of passivating atoms", "what_changes": "the number of passivating atoms", "about": "These values are gathered from the members' own records, and the series may have further members that aren't given here. A pair of members is compared in the methods that have both. The methods disagree on it if two put it in opposite orders, each by more than any stated margin, and it's otherwise too close to tell if one is within that margin. Signs are counted likewise. A percentage is null where the mean size is within the margin. Agreement between methods doesn't show that they're right.", "quantities": [{"quantity": "the binding energy against the free atoms or radicals, in eV, with the Fermi level at mid-gap in amorphous InGa₃Zn₂O₈", "methods_and_checks": ["Plane-wave PAW DFT, with waves that fade out about a cutoff of 510 eV and end at 561, the one k-point (¼, ¼, ¼) and 0.01 eV of Gaussian smearing. The meta-GGA r²SCAN and the screened hybrid HSE06 each relaxed all the atoms, at a fixed lattice. The learned potential PET-MAD proposed the forms. Each defect is in its lowest held charge, and a group such as OH is whole unless a note says otherwise. A layer's band edges are calculated apart, in the same functional on a k-mesh, and lined up by the potential at its inner atoms. They are the bulk material's, and lack a thin layer's confinement, though a monolayer's are those of the lone sheet. A crystal's have r²SCAN's shift from spin–orbit coupling, which nothing else has, and a glass's lie in the tails of its bands. Against 10 measured activation energies of H₂'s reaction with dangling bonds and of the H's loss, with zero-point terms, HSE06 was 0.35 eV off on average (16% of their size). That missed our marks, but beat predicting no change between like cases. The others' mean misses were: HISS 0.36 eV (17%), r²SCAN 0.39 eV (18%). At the Si and Ge of a channel, its barriers counted from H₂ in the gas were on average 0.33 eV too low (21%), and its energies to free an H atom 0.48 eV too high (18%). Some of the measured barriers count from H₂ dissolved in the oxide, which could move that first error by 0.1 eV (6%) either way. Those are all in Si, SiGe, SiC or SiO₂, and no other material's, passivant's or step's energy was checked. r²SCAN's anharmonic X–H stretches were on average 2.6% from 12 measured ones, some of them on free surfaces. That failed our check, as it did no better between like cases than predicting no change. Against 10 measured levels of dangling bonds at Si and SiC under SiO₂, HSE06 was 0.58 eV off on average (28% of the gap). That failed our check, as it did no better between like cases than predicting no change. On Si its +1/0 levels were on average 0.31 eV too low (28%), and its 0/−1 levels 0.13 eV too high (12%). On SiC those of a C adatom over a second-layer C, which may not be the measured centre, were 2.01 eV too high (62%). Against 46 measured levels of main-group defects in bulk crystals, placed in the middle of such stacks' channels, HSE06 gave a value for 43, and was 0.13 eV off on average (7% of the gap). That missed our marks, but beat predicting no change between like cases. Against 24 measured levels of transition metals placed likewise, HSE06 was 0.18 eV off on average (13% of the gap). That passed our check. Against 9 measured levels in insulators, which are less surely assigned, HSE06 gave a value for 7, and was 0.54 eV off on average (8% of the insulator's calculated gap), mostly too low. That missed our marks, but beat predicting no change between like cases. Against 36 measured valence offsets at insulators, HSE06 was 0.73 eV off on average (36% of their size), mostly too low. That missed our marks, but beat predicting no change between like cases. HSE06's isotropic hyperfine couplings were a median of 22% from 9 measured ones. That missed our marks, but beat predicting no change between like cases."], "members": [{"member": "H", "note": "At mid-gap HSE06 has the charge 0 when bare, and +1 with the passivant. In HSE06's charge +4 the passivant has left the defect's own atoms, and bonds to O90. In HSE06's charge +3 the passivant has left the defect's own atoms, and bonds to O90. In HSE06's charge +2 the passivant has left the defect's own atoms, and bonds to O90. In HSE06's charge +1 the passivant has left the defect's own atoms, and bonds to O237. Bare: In HSE06's charge +3, +2 and +1 a neighbouring O has moved into the vacant site and left its own, which makes another defect. So a level between such a charge and another joins two different defects. Bare: In HSE06 these atoms have left their sites in the clean stack, by up to 3.7 Å: in charge +3, O212, O227 and O235; in charge +2 and +1, O212; in charge 0, Ga21, In23, O76, O85, O196, O197, O209, O213 and O227; in charge −1, Ga21, In23, O85, O196, O197, O209, O213 and O227; in charge −3, Ga21. The energies and levels of such a charge include that rearrangement. Bare: In charge +2 and −1 the atoms ended in different forms in HSE06 and r²SCAN, so part of their difference is one of structure. Bare: In HSE06's charge +3, 0, −1 and −3 the stack has rebonded well beyond the defect, and an atom over 5 Å away has moved by over 1 Å. Its energy and levels include that rearrangement. With the passivant: In HSE06's charge +4, +3 and +2 a neighbouring O has moved into the vacant site and left its own, which makes another defect. So a level between such a charge and another joins two different defects. With the passivant: In HSE06 these atoms have left their sites in the clean stack, by up to 3.7 Å: in charge +4, +3 and +2, O212, O227 and O235; in charge +1, Ga21, In23, O76, O85, O196, O197, O209, O213 and O227; in charge 0 and −1, O227; in charge −2, Ga21. The energies and levels of such a charge include that rearrangement. With the passivant: In charge 0 and −1 the atoms ended in different forms in HSE06 and r²SCAN, so part of their difference is one of structure. With the passivant: In HSE06's charge +4, +3, +2, +1 and −2 the stack has rebonded well beyond the defect, and an atom over 5 Å away has moved by over 1 Å. Its energy and levels include that rearrangement. With the passivant: In HSE06 the far atoms' potential fits the model of charge +4 poorly, so its correction is less sure."}, {"member": "2 H", "note": "At mid-gap HSE06 has the charge 0 when bare, and +2 with the passivant. In HSE06's charge +2 the passivant has left the defect's own atoms, and bonds to O79 and O237. In HSE06's charge +1 the passivant has left the defect's own atoms, and bonds to O79 and O237. Bare: In HSE06's charge +3, +2 and +1 a neighbouring O has moved into the vacant site and left its own, which makes another defect. So a level between such a charge and another joins two different defects. Bare: In HSE06 these atoms have left their sites in the clean stack, by up to 3.7 Å: in charge +3 and +1, Zn51 and O212; in charge +2, O212; in charge 0, Ga21, In23, O76, O85, O196, O197, O209, O213 and O227; in charge −1, Ga21, In23, Zn51, O85, O196, O197, O209, O213 and O227; in charge −3, Ga21 and Zn51. The energies and levels of such a charge include that rearrangement. Bare: In charge −1 the atoms ended in different forms in HSE06 and r²SCAN, so part of their difference is one of structure. Bare: In HSE06's charge 0, −1 and −3 the stack has rebonded well beyond the defect, and an atom over 5 Å away has moved by over 1 Å. Its energy and levels include that rearrangement. With the passivant: In HSE06 these atoms have left their sites in the clean stack, by up to 3.7 Å: in charge +2 and +1, Ga21, In23, Zn42, O76, O85, O196, O197, O209, O213 and O227; in charge −1, Ga21. The energies and levels of such a charge include that rearrangement. With the passivant: In charge −1 the atoms ended in different forms in HSE06 and r²SCAN, so part of their difference is one of structure. With the passivant: In HSE06's charge +2, +1 and −1 the stack has rebonded well beyond the defect, and an atom over 5 Å away has moved by over 1 Å. Its energy and levels include that rearrangement. With the passivant: In HSE06 the far atoms' potential fits the model of charge +2 and +1 poorly, so its correction is less sure.", "HSE06": 8.87, "HISS": 9.25, "r²SCAN": 8.28}, {"member": "3 H", "note": "At mid-gap HSE06 has the charge 0 when bare, and +3 with the passivant. Bare: In HSE06's charge +3, +2 and +1 a neighbouring O has moved into the vacant site and left its own, which makes another defect. So a level between such a charge and another joins two different defects. Bare: In HSE06 these atoms have left their sites in the clean stack, by up to 3.7 Å: in charge +3 and +1, Zn51 and O212; in charge +2, O212; in charge 0, Ga21, In23, O76, O85, O196, O197, O209, O213 and O227; in charge −1, Ga21, In23, Zn51, O85, O196, O197, O209, O213 and O227; in charge −3, Ga21 and Zn51. The energies and levels of such a charge include that rearrangement. Bare: In charge −1 the atoms ended in different forms in HSE06 and r²SCAN, so part of their difference is one of structure. Bare: In HSE06's charge 0, −1 and −3 the stack has rebonded well beyond the defect, and an atom over 5 Å away has moved by over 1 Å. Its energy and levels include that rearrangement. With the passivant: In HSE06 these atoms have left their sites in the clean stack, by up to 3.8 Å: in charge +3 and +2, Ga21, In23, Zn42, O76, O85, O196, O197, O209, O213 and O227. The energies and levels of such a charge include that rearrangement. With the passivant: In charge +3 the atoms ended in different forms in HSE06 and r²SCAN, so part of their difference is one of structure. With the passivant: In HSE06's charge +3 and +2 the stack has rebonded well beyond the defect, and an atom over 5 Å away has moved by over 1 Å. Its energy and levels include that rearrangement. With the passivant: In HSE06 the far atoms' potential fits the model of charge +2 poorly, so its correction is less sure.", "HSE06": 12.59, "HISS": 13.03, "r²SCAN": 12.44}]}, {"quantity": "the energy that passivation takes up, in eV, with atoms exchanged with their elements and the Fermi level at mid-gap in amorphous InGa₃Zn₂O₈", "methods_and_checks": ["Plane-wave PAW DFT, with waves that fade out about a cutoff of 510 eV and end at 561, the one k-point (¼, ¼, ¼) and 0.01 eV of Gaussian smearing. The meta-GGA r²SCAN and the screened hybrid HSE06 each relaxed all the atoms, at a fixed lattice. The learned potential PET-MAD proposed the forms. Each defect is in its lowest held charge, and a group such as OH is whole unless a note says otherwise. A layer's band edges are calculated apart, in the same functional on a k-mesh, and lined up by the potential at its inner atoms. They are the bulk material's, and lack a thin layer's confinement, though a monolayer's are those of the lone sheet. A crystal's have r²SCAN's shift from spin–orbit coupling, which nothing else has, and a glass's lie in the tails of its bands. Against 10 measured activation energies of H₂'s reaction with dangling bonds and of the H's loss, with zero-point terms, HSE06 was 0.35 eV off on average (16% of their size). That missed our marks, but beat predicting no change between like cases. The others' mean misses were: HISS 0.36 eV (17%), r²SCAN 0.39 eV (18%). At the Si and Ge of a channel, its barriers counted from H₂ in the gas were on average 0.33 eV too low (21%), and its energies to free an H atom 0.48 eV too high (18%). Some of the measured barriers count from H₂ dissolved in the oxide, which could move that first error by 0.1 eV (6%) either way. Those are all in Si, SiGe, SiC or SiO₂, and no other material's, passivant's or step's energy was checked. r²SCAN's anharmonic X–H stretches were on average 2.6% from 12 measured ones, some of them on free surfaces. That failed our check, as it did no better between like cases than predicting no change. Against 10 measured levels of dangling bonds at Si and SiC under SiO₂, HSE06 was 0.58 eV off on average (28% of the gap). That failed our check, as it did no better between like cases than predicting no change. On Si its +1/0 levels were on average 0.31 eV too low (28%), and its 0/−1 levels 0.13 eV too high (12%). On SiC those of a C adatom over a second-layer C, which may not be the measured centre, were 2.01 eV too high (62%). Against 46 measured levels of main-group defects in bulk crystals, placed in the middle of such stacks' channels, HSE06 gave a value for 43, and was 0.13 eV off on average (7% of the gap). That missed our marks, but beat predicting no change between like cases. Against 24 measured levels of transition metals placed likewise, HSE06 was 0.18 eV off on average (13% of the gap). That passed our check. Against 9 measured levels in insulators, which are less surely assigned, HSE06 gave a value for 7, and was 0.54 eV off on average (8% of the insulator's calculated gap), mostly too low. That missed our marks, but beat predicting no change between like cases. Against 36 measured valence offsets at insulators, HSE06 was 0.73 eV off on average (36% of their size), mostly too low. That missed our marks, but beat predicting no change between like cases. HSE06's isotropic hyperfine couplings were a median of 22% from 9 measured ones. That missed our marks, but beat predicting no change between like cases."], "members": [{"member": "H", "note": "At mid-gap HSE06 has the charge 0 when bare, and +1 with the passivant. In HSE06's charge +4 the passivant has left the defect's own atoms, and bonds to O90. In HSE06's charge +3 the passivant has left the defect's own atoms, and bonds to O90. In HSE06's charge +2 the passivant has left the defect's own atoms, and bonds to O90. In HSE06's charge +1 the passivant has left the defect's own atoms, and bonds to O237. Bare: In HSE06's charge +3, +2 and +1 a neighbouring O has moved into the vacant site and left its own, which makes another defect. So a level between such a charge and another joins two different defects. Bare: In HSE06 these atoms have left their sites in the clean stack, by up to 3.7 Å: in charge +3, O212, O227 and O235; in charge +2 and +1, O212; in charge 0, Ga21, In23, O76, O85, O196, O197, O209, O213 and O227; in charge −1, Ga21, In23, O85, O196, O197, O209, O213 and O227; in charge −3, Ga21. The energies and levels of such a charge include that rearrangement. Bare: In charge +2 and −1 the atoms ended in different forms in HSE06 and r²SCAN, so part of their difference is one of structure. Bare: In HSE06's charge +3, 0, −1 and −3 the stack has rebonded well beyond the defect, and an atom over 5 Å away has moved by over 1 Å. Its energy and levels include that rearrangement. With the passivant: In HSE06's charge +4, +3 and +2 a neighbouring O has moved into the vacant site and left its own, which makes another defect. So a level between such a charge and another joins two different defects. With the passivant: In HSE06 these atoms have left their sites in the clean stack, by up to 3.7 Å: in charge +4, +3 and +2, O212, O227 and O235; in charge +1, Ga21, In23, O76, O85, O196, O197, O209, O213 and O227; in charge 0 and −1, O227; in charge −2, Ga21. The energies and levels of such a charge include that rearrangement. With the passivant: In charge 0 and −1 the atoms ended in different forms in HSE06 and r²SCAN, so part of their difference is one of structure. With the passivant: In HSE06's charge +4, +3, +2, +1 and −2 the stack has rebonded well beyond the defect, and an atom over 5 Å away has moved by over 1 Å. Its energy and levels include that rearrangement. With the passivant: In HSE06 the far atoms' potential fits the model of charge +4 poorly, so its correction is less sure."}, {"member": "2 H", "note": "At mid-gap HSE06 has the charge 0 when bare, and +2 with the passivant. In HSE06's charge +2 the passivant has left the defect's own atoms, and bonds to O79 and O237. In HSE06's charge +1 the passivant has left the defect's own atoms, and bonds to O79 and O237. Bare: In HSE06's charge +3, +2 and +1 a neighbouring O has moved into the vacant site and left its own, which makes another defect. So a level between such a charge and another joins two different defects. Bare: In HSE06 these atoms have left their sites in the clean stack, by up to 3.7 Å: in charge +3 and +1, Zn51 and O212; in charge +2, O212; in charge 0, Ga21, In23, O76, O85, O196, O197, O209, O213 and O227; in charge −1, Ga21, In23, Zn51, O85, O196, O197, O209, O213 and O227; in charge −3, Ga21 and Zn51. The energies and levels of such a charge include that rearrangement. Bare: In charge −1 the atoms ended in different forms in HSE06 and r²SCAN, so part of their difference is one of structure. Bare: In HSE06's charge 0, −1 and −3 the stack has rebonded well beyond the defect, and an atom over 5 Å away has moved by over 1 Å. Its energy and levels include that rearrangement. With the passivant: In HSE06 these atoms have left their sites in the clean stack, by up to 3.7 Å: in charge +2 and +1, Ga21, In23, Zn42, O76, O85, O196, O197, O209, O213 and O227; in charge −1, Ga21. The energies and levels of such a charge include that rearrangement. With the passivant: In charge −1 the atoms ended in different forms in HSE06 and r²SCAN, so part of their difference is one of structure. With the passivant: In HSE06's charge +2, +1 and −1 the stack has rebonded well beyond the defect, and an atom over 5 Å away has moved by over 1 Å. Its energy and levels include that rearrangement. With the passivant: In HSE06 the far atoms' potential fits the model of charge +2 and +1 poorly, so its correction is less sure.", "HSE06": -4.34, "HISS": -4.72, "r²SCAN": -3.61}, {"member": "3 H", "note": "At mid-gap HSE06 has the charge 0 when bare, and +3 with the passivant. Bare: In HSE06's charge +3, +2 and +1 a neighbouring O has moved into the vacant site and left its own, which makes another defect. So a level between such a charge and another joins two different defects. Bare: In HSE06 these atoms have left their sites in the clean stack, by up to 3.7 Å: in charge +3 and +1, Zn51 and O212; in charge +2, O212; in charge 0, Ga21, In23, O76, O85, O196, O197, O209, O213 and O227; in charge −1, Ga21, In23, Zn51, O85, O196, O197, O209, O213 and O227; in charge −3, Ga21 and Zn51. The energies and levels of such a charge include that rearrangement. Bare: In charge −1 the atoms ended in different forms in HSE06 and r²SCAN, so part of their difference is one of structure. Bare: In HSE06's charge 0, −1 and −3 the stack has rebonded well beyond the defect, and an atom over 5 Å away has moved by over 1 Å. Its energy and levels include that rearrangement. With the passivant: In HSE06 these atoms have left their sites in the clean stack, by up to 3.8 Å: in charge +3 and +2, Ga21, In23, Zn42, O76, O85, O196, O197, O209, O213 and O227. The energies and levels of such a charge include that rearrangement. With the passivant: In charge +3 the atoms ended in different forms in HSE06 and r²SCAN, so part of their difference is one of structure. With the passivant: In HSE06's charge +3 and +2 the stack has rebonded well beyond the defect, and an atom over 5 Å away has moved by over 1 Å. Its energy and levels include that rearrangement. With the passivant: In HSE06 the far atoms' potential fits the model of charge +2 poorly, so its correction is less sure.", "r²SCAN": -5.44}]}, {"quantity": "the level +3/+2 with the passivant, in eV over the valence edge of amorphous InGa₃Zn₂O₈", "methods_and_checks": ["Plane-wave PAW DFT, with waves that fade out about a cutoff of 510 eV and end at 561, the one k-point (¼, ¼, ¼) and 0.01 eV of Gaussian smearing. The meta-GGA r²SCAN and the screened hybrid HSE06 each relaxed all the atoms, at a fixed lattice. The learned potential PET-MAD proposed the forms. Each defect is in its lowest held charge, and a group such as OH is whole unless a note says otherwise. A layer's band edges are calculated apart, in the same functional on a k-mesh, and lined up by the potential at its inner atoms. They are the bulk material's, and lack a thin layer's confinement, though a monolayer's are those of the lone sheet. A crystal's have r²SCAN's shift from spin–orbit coupling, which nothing else has, and a glass's lie in the tails of its bands. Against 10 measured activation energies of H₂'s reaction with dangling bonds and of the H's loss, with zero-point terms, HSE06 was 0.35 eV off on average (16% of their size). That missed our marks, but beat predicting no change between like cases. The others' mean misses were: HISS 0.36 eV (17%), r²SCAN 0.39 eV (18%). At the Si and Ge of a channel, its barriers counted from H₂ in the gas were on average 0.33 eV too low (21%), and its energies to free an H atom 0.48 eV too high (18%). Some of the measured barriers count from H₂ dissolved in the oxide, which could move that first error by 0.1 eV (6%) either way. Those are all in Si, SiGe, SiC or SiO₂, and no other material's, passivant's or step's energy was checked. r²SCAN's anharmonic X–H stretches were on average 2.6% from 12 measured ones, some of them on free surfaces. That failed our check, as it did no better between like cases than predicting no change. Against 10 measured levels of dangling bonds at Si and SiC under SiO₂, HSE06 was 0.58 eV off on average (28% of the gap). That failed our check, as it did no better between like cases than predicting no change. On Si its +1/0 levels were on average 0.31 eV too low (28%), and its 0/−1 levels 0.13 eV too high (12%). On SiC those of a C adatom over a second-layer C, which may not be the measured centre, were 2.01 eV too high (62%). Against 46 measured levels of main-group defects in bulk crystals, placed in the middle of such stacks' channels, HSE06 gave a value for 43, and was 0.13 eV off on average (7% of the gap). That missed our marks, but beat predicting no change between like cases. Against 24 measured levels of transition metals placed likewise, HSE06 was 0.18 eV off on average (13% of the gap). That passed our check. Against 9 measured levels in insulators, which are less surely assigned, HSE06 gave a value for 7, and was 0.54 eV off on average (8% of the insulator's calculated gap), mostly too low. That missed our marks, but beat predicting no change between like cases. Against 36 measured valence offsets at insulators, HSE06 was 0.73 eV off on average (36% of their size), mostly too low. That missed our marks, but beat predicting no change between like cases. HSE06's isotropic hyperfine couplings were a median of 22% from 9 measured ones. That missed our marks, but beat predicting no change between like cases."], "members": [{"member": "H", "note": "In HSE06 these two charges are never the lowest together. In HSE06's charge +4 the passivant has left the defect's own atoms, and bonds to O90. In HSE06's charge +3 the passivant has left the defect's own atoms, and bonds to O90. In HSE06's charge +2 the passivant has left the defect's own atoms, and bonds to O90. In HSE06's charge +1 the passivant has left the defect's own atoms, and bonds to O237. Bare: In HSE06's charge +3, +2 and +1 a neighbouring O has moved into the vacant site and left its own, which makes another defect. So a level between such a charge and another joins two different defects. Bare: In HSE06 these atoms have left their sites in the clean stack, by up to 3.7 Å: in charge +3, O212, O227 and O235; in charge +2 and +1, O212; in charge 0, Ga21, In23, O76, O85, O196, O197, O209, O213 and O227; in charge −1, Ga21, In23, O85, O196, O197, O209, O213 and O227; in charge −3, Ga21. The energies and levels of such a charge include that rearrangement. Bare: In charge +2 and −1 the atoms ended in different forms in HSE06 and r²SCAN, so part of their difference is one of structure. Bare: In HSE06's charge +3, 0, −1 and −3 the stack has rebonded well beyond the defect, and an atom over 5 Å away has moved by over 1 Å. Its energy and levels include that rearrangement. With the passivant: In HSE06's charge +4, +3 and +2 a neighbouring O has moved into the vacant site and left its own, which makes another defect. So a level between such a charge and another joins two different defects. With the passivant: In HSE06 these atoms have left their sites in the clean stack, by up to 3.7 Å: in charge +4, +3 and +2, O212, O227 and O235; in charge +1, Ga21, In23, O76, O85, O196, O197, O209, O213 and O227; in charge 0 and −1, O227; in charge −2, Ga21. The energies and levels of such a charge include that rearrangement. With the passivant: In charge 0 and −1 the atoms ended in different forms in HSE06 and r²SCAN, so part of their difference is one of structure. With the passivant: In HSE06's charge +4, +3, +2, +1 and −2 the stack has rebonded well beyond the defect, and an atom over 5 Å away has moved by over 1 Å. Its energy and levels include that rearrangement. With the passivant: In HSE06 the far atoms' potential fits the model of charge +4 poorly, so its correction is less sure.", "HSE06": 1.29, "HISS": 1.72, "TASK": 0.51, "r²SCAN": 0.5}, {"member": "3 H", "note": "In HSE06 these two charges are never the lowest together. Bare: In HSE06's charge +3, +2 and +1 a neighbouring O has moved into the vacant site and left its own, which makes another defect. So a level between such a charge and another joins two different defects. Bare: In HSE06 these atoms have left their sites in the clean stack, by up to 3.7 Å: in charge +3 and +1, Zn51 and O212; in charge +2, O212; in charge 0, Ga21, In23, O76, O85, O196, O197, O209, O213 and O227; in charge −1, Ga21, In23, Zn51, O85, O196, O197, O209, O213 and O227; in charge −3, Ga21 and Zn51. The energies and levels of such a charge include that rearrangement. Bare: In charge −1 the atoms ended in different forms in HSE06 and r²SCAN, so part of their difference is one of structure. Bare: In HSE06's charge 0, −1 and −3 the stack has rebonded well beyond the defect, and an atom over 5 Å away has moved by over 1 Å. Its energy and levels include that rearrangement. With the passivant: In HSE06 these atoms have left their sites in the clean stack, by up to 3.8 Å: in charge +3 and +2, Ga21, In23, Zn42, O76, O85, O196, O197, O209, O213 and O227. The energies and levels of such a charge include that rearrangement. With the passivant: In charge +3 the atoms ended in different forms in HSE06 and r²SCAN, so part of their difference is one of structure. With the passivant: In HSE06's charge +3 and +2 the stack has rebonded well beyond the defect, and an atom over 5 Å away has moved by over 1 Å. Its energy and levels include that rearrangement. With the passivant: In HSE06 the far atoms' potential fits the model of charge +2 poorly, so its correction is less sure.", "HSE06": 1.87, "HISS": 2.49, "TASK": 0.7, "r²SCAN": 0.95}], "agreement": {"margin": 0.05, "HISS against HSE06": {"on_each_member's_sign": {"agree": 2, "disagree": 0}, "on_each_pair's_order": {"agree": 1, "disagree": 0}, "mean_difference": 0.525, "mean_absolute_difference_as_percent_of_the_mean_size": 33.2, "mean_absolute_difference_in_changes_between_members_as_percent_of_their_mean_size": 32.8}, "TASK against HSE06": {"on_each_member's_sign": {"agree": 2, "disagree": 0}, "on_each_pair's_order": {"agree": 1, "disagree": 0}, "mean_difference": -0.975, "mean_absolute_difference_as_percent_of_the_mean_size": 61.7, "mean_absolute_difference_in_changes_between_members_as_percent_of_their_mean_size": 67.2}, "r²SCAN against HSE06": {"on_each_member's_sign": {"agree": 2, "disagree": 0}, "on_each_pair's_order": {"agree": 1, "disagree": 0}, "mean_difference": -0.855, "mean_absolute_difference_as_percent_of_the_mean_size": 54.1, "mean_absolute_difference_in_changes_between_members_as_percent_of_their_mean_size": 22.4}}}, {"quantity": "the level +2/+1 with the passivant, in eV over the valence edge of amorphous InGa₃Zn₂O₈", "methods_and_checks": ["Plane-wave PAW DFT, with waves that fade out about a cutoff of 510 eV and end at 561, the one k-point (¼, ¼, ¼) and 0.01 eV of Gaussian smearing. The meta-GGA r²SCAN and the screened hybrid HSE06 each relaxed all the atoms, at a fixed lattice. The learned potential PET-MAD proposed the forms. Each defect is in its lowest held charge, and a group such as OH is whole unless a note says otherwise. A layer's band edges are calculated apart, in the same functional on a k-mesh, and lined up by the potential at its inner atoms. They are the bulk material's, and lack a thin layer's confinement, though a monolayer's are those of the lone sheet. A crystal's have r²SCAN's shift from spin–orbit coupling, which nothing else has, and a glass's lie in the tails of its bands. Against 10 measured activation energies of H₂'s reaction with dangling bonds and of the H's loss, with zero-point terms, HSE06 was 0.35 eV off on average (16% of their size). That missed our marks, but beat predicting no change between like cases. The others' mean misses were: HISS 0.36 eV (17%), r²SCAN 0.39 eV (18%). At the Si and Ge of a channel, its barriers counted from H₂ in the gas were on average 0.33 eV too low (21%), and its energies to free an H atom 0.48 eV too high (18%). Some of the measured barriers count from H₂ dissolved in the oxide, which could move that first error by 0.1 eV (6%) either way. Those are all in Si, SiGe, SiC or SiO₂, and no other material's, passivant's or step's energy was checked. r²SCAN's anharmonic X–H stretches were on average 2.6% from 12 measured ones, some of them on free surfaces. That failed our check, as it did no better between like cases than predicting no change. Against 10 measured levels of dangling bonds at Si and SiC under SiO₂, HSE06 was 0.58 eV off on average (28% of the gap). That failed our check, as it did no better between like cases than predicting no change. On Si its +1/0 levels were on average 0.31 eV too low (28%), and its 0/−1 levels 0.13 eV too high (12%). On SiC those of a C adatom over a second-layer C, which may not be the measured centre, were 2.01 eV too high (62%). Against 46 measured levels of main-group defects in bulk crystals, placed in the middle of such stacks' channels, HSE06 gave a value for 43, and was 0.13 eV off on average (7% of the gap). That missed our marks, but beat predicting no change between like cases. Against 24 measured levels of transition metals placed likewise, HSE06 was 0.18 eV off on average (13% of the gap). That passed our check. Against 9 measured levels in insulators, which are less surely assigned, HSE06 gave a value for 7, and was 0.54 eV off on average (8% of the insulator's calculated gap), mostly too low. That missed our marks, but beat predicting no change between like cases. Against 36 measured valence offsets at insulators, HSE06 was 0.73 eV off on average (36% of their size), mostly too low. That missed our marks, but beat predicting no change between like cases. HSE06's isotropic hyperfine couplings were a median of 22% from 9 measured ones. That missed our marks, but beat predicting no change between like cases."], "members": [{"member": "H", "note": "In HSE06 these two charges are never the lowest together. In HSE06's charge +4 the passivant has left the defect's own atoms, and bonds to O90. In HSE06's charge +3 the passivant has left the defect's own atoms, and bonds to O90. In HSE06's charge +2 the passivant has left the defect's own atoms, and bonds to O90. In HSE06's charge +1 the passivant has left the defect's own atoms, and bonds to O237. Bare: In HSE06's charge +3, +2 and +1 a neighbouring O has moved into the vacant site and left its own, which makes another defect. So a level between such a charge and another joins two different defects. Bare: In HSE06 these atoms have left their sites in the clean stack, by up to 3.7 Å: in charge +3, O212, O227 and O235; in charge +2 and +1, O212; in charge 0, Ga21, In23, O76, O85, O196, O197, O209, O213 and O227; in charge −1, Ga21, In23, O85, O196, O197, O209, O213 and O227; in charge −3, Ga21. The energies and levels of such a charge include that rearrangement. Bare: In charge +2 and −1 the atoms ended in different forms in HSE06 and r²SCAN, so part of their difference is one of structure. Bare: In HSE06's charge +3, 0, −1 and −3 the stack has rebonded well beyond the defect, and an atom over 5 Å away has moved by over 1 Å. Its energy and levels include that rearrangement. With the passivant: In HSE06's charge +4, +3 and +2 a neighbouring O has moved into the vacant site and left its own, which makes another defect. So a level between such a charge and another joins two different defects. With the passivant: In HSE06 these atoms have left their sites in the clean stack, by up to 3.7 Å: in charge +4, +3 and +2, O212, O227 and O235; in charge +1, Ga21, In23, O76, O85, O196, O197, O209, O213 and O227; in charge 0 and −1, O227; in charge −2, Ga21. The energies and levels of such a charge include that rearrangement. With the passivant: In charge 0 and −1 the atoms ended in different forms in HSE06 and r²SCAN, so part of their difference is one of structure. With the passivant: In HSE06's charge +4, +3, +2, +1 and −2 the stack has rebonded well beyond the defect, and an atom over 5 Å away has moved by over 1 Å. Its energy and levels include that rearrangement. With the passivant: In HSE06 the far atoms' potential fits the model of charge +4 poorly, so its correction is less sure.", "HSE06": 0.7, "HISS": 1.39, "TASK": -1.1, "r²SCAN": -0.54}, {"member": "2 H", "note": "In HSE06 these two charges are never the lowest together. In HSE06's charge +2 the passivant has left the defect's own atoms, and bonds to O79 and O237. In HSE06's charge +1 the passivant has left the defect's own atoms, and bonds to O79 and O237. Bare: In HSE06's charge +3, +2 and +1 a neighbouring O has moved into the vacant site and left its own, which makes another defect. So a level between such a charge and another joins two different defects. Bare: In HSE06 these atoms have left their sites in the clean stack, by up to 3.7 Å: in charge +3 and +1, Zn51 and O212; in charge +2, O212; in charge 0, Ga21, In23, O76, O85, O196, O197, O209, O213 and O227; in charge −1, Ga21, In23, Zn51, O85, O196, O197, O209, O213 and O227; in charge −3, Ga21 and Zn51. The energies and levels of such a charge include that rearrangement. Bare: In charge −1 the atoms ended in different forms in HSE06 and r²SCAN, so part of their difference is one of structure. Bare: In HSE06's charge 0, −1 and −3 the stack has rebonded well beyond the defect, and an atom over 5 Å away has moved by over 1 Å. Its energy and levels include that rearrangement. With the passivant: In HSE06 these atoms have left their sites in the clean stack, by up to 3.7 Å: in charge +2 and +1, Ga21, In23, Zn42, O76, O85, O196, O197, O209, O213 and O227; in charge −1, Ga21. The energies and levels of such a charge include that rearrangement. With the passivant: In charge −1 the atoms ended in different forms in HSE06 and r²SCAN, so part of their difference is one of structure. With the passivant: In HSE06's charge +2, +1 and −1 the stack has rebonded well beyond the defect, and an atom over 5 Å away has moved by over 1 Å. Its energy and levels include that rearrangement. With the passivant: In HSE06 the far atoms' potential fits the model of charge +2 and +1 poorly, so its correction is less sure.", "HISS": 2.68, "TASK": 1.42, "r²SCAN": 1.31}]}, {"quantity": "the level +1/0 with the passivant, in eV over the valence edge of amorphous InGa₃Zn₂O₈", "methods_and_checks": ["Plane-wave PAW DFT, with waves that fade out about a cutoff of 510 eV and end at 561, the one k-point (¼, ¼, ¼) and 0.01 eV of Gaussian smearing. The meta-GGA r²SCAN and the screened hybrid HSE06 each relaxed all the atoms, at a fixed lattice. The learned potential PET-MAD proposed the forms. Each defect is in its lowest held charge, and a group such as OH is whole unless a note says otherwise. A layer's band edges are calculated apart, in the same functional on a k-mesh, and lined up by the potential at its inner atoms. They are the bulk material's, and lack a thin layer's confinement, though a monolayer's are those of the lone sheet. A crystal's have r²SCAN's shift from spin–orbit coupling, which nothing else has, and a glass's lie in the tails of its bands. Against 10 measured activation energies of H₂'s reaction with dangling bonds and of the H's loss, with zero-point terms, HSE06 was 0.35 eV off on average (16% of their size). That missed our marks, but beat predicting no change between like cases. The others' mean misses were: HISS 0.36 eV (17%), r²SCAN 0.39 eV (18%). At the Si and Ge of a channel, its barriers counted from H₂ in the gas were on average 0.33 eV too low (21%), and its energies to free an H atom 0.48 eV too high (18%). Some of the measured barriers count from H₂ dissolved in the oxide, which could move that first error by 0.1 eV (6%) either way. Those are all in Si, SiGe, SiC or SiO₂, and no other material's, passivant's or step's energy was checked. r²SCAN's anharmonic X–H stretches were on average 2.6% from 12 measured ones, some of them on free surfaces. That failed our check, as it did no better between like cases than predicting no change. Against 10 measured levels of dangling bonds at Si and SiC under SiO₂, HSE06 was 0.58 eV off on average (28% of the gap). That failed our check, as it did no better between like cases than predicting no change. On Si its +1/0 levels were on average 0.31 eV too low (28%), and its 0/−1 levels 0.13 eV too high (12%). On SiC those of a C adatom over a second-layer C, which may not be the measured centre, were 2.01 eV too high (62%). Against 46 measured levels of main-group defects in bulk crystals, placed in the middle of such stacks' channels, HSE06 gave a value for 43, and was 0.13 eV off on average (7% of the gap). That missed our marks, but beat predicting no change between like cases. Against 24 measured levels of transition metals placed likewise, HSE06 was 0.18 eV off on average (13% of the gap). That passed our check. Against 9 measured levels in insulators, which are less surely assigned, HSE06 gave a value for 7, and was 0.54 eV off on average (8% of the insulator's calculated gap), mostly too low. That missed our marks, but beat predicting no change between like cases. Against 36 measured valence offsets at insulators, HSE06 was 0.73 eV off on average (36% of their size), mostly too low. That missed our marks, but beat predicting no change between like cases. HSE06's isotropic hyperfine couplings were a median of 22% from 9 measured ones. That missed our marks, but beat predicting no change between like cases."], "members": [{"member": "H", "note": "In HSE06 these two charges are never the lowest together. In HSE06's charge +4 the passivant has left the defect's own atoms, and bonds to O90. In HSE06's charge +3 the passivant has left the defect's own atoms, and bonds to O90. In HSE06's charge +2 the passivant has left the defect's own atoms, and bonds to O90. In HSE06's charge +1 the passivant has left the defect's own atoms, and bonds to O237. Bare: In HSE06's charge +3, +2 and +1 a neighbouring O has moved into the vacant site and left its own, which makes another defect. So a level between such a charge and another joins two different defects. Bare: In HSE06 these atoms have left their sites in the clean stack, by up to 3.7 Å: in charge +3, O212, O227 and O235; in charge +2 and +1, O212; in charge 0, Ga21, In23, O76, O85, O196, O197, O209, O213 and O227; in charge −1, Ga21, In23, O85, O196, O197, O209, O213 and O227; in charge −3, Ga21. The energies and levels of such a charge include that rearrangement. Bare: In charge +2 and −1 the atoms ended in different forms in HSE06 and r²SCAN, so part of their difference is one of structure. Bare: In HSE06's charge +3, 0, −1 and −3 the stack has rebonded well beyond the defect, and an atom over 5 Å away has moved by over 1 Å. Its energy and levels include that rearrangement. With the passivant: In HSE06's charge +4, +3 and +2 a neighbouring O has moved into the vacant site and left its own, which makes another defect. So a level between such a charge and another joins two different defects. With the passivant: In HSE06 these atoms have left their sites in the clean stack, by up to 3.7 Å: in charge +4, +3 and +2, O212, O227 and O235; in charge +1, Ga21, In23, O76, O85, O196, O197, O209, O213 and O227; in charge 0 and −1, O227; in charge −2, Ga21. The energies and levels of such a charge include that rearrangement. With the passivant: In charge 0 and −1 the atoms ended in different forms in HSE06 and r²SCAN, so part of their difference is one of structure. With the passivant: In HSE06's charge +4, +3, +2, +1 and −2 the stack has rebonded well beyond the defect, and an atom over 5 Å away has moved by over 1 Å. Its energy and levels include that rearrangement. With the passivant: In HSE06 the far atoms' potential fits the model of charge +4 poorly, so its correction is less sure."}, {"member": "2 H", "note": "In HSE06 these two charges are never the lowest together. In HSE06's charge +2 the passivant has left the defect's own atoms, and bonds to O79 and O237. In HSE06's charge +1 the passivant has left the defect's own atoms, and bonds to O79 and O237. Bare: In HSE06's charge +3, +2 and +1 a neighbouring O has moved into the vacant site and left its own, which makes another defect. So a level between such a charge and another joins two different defects. Bare: In HSE06 these atoms have left their sites in the clean stack, by up to 3.7 Å: in charge +3 and +1, Zn51 and O212; in charge +2, O212; in charge 0, Ga21, In23, O76, O85, O196, O197, O209, O213 and O227; in charge −1, Ga21, In23, Zn51, O85, O196, O197, O209, O213 and O227; in charge −3, Ga21 and Zn51. The energies and levels of such a charge include that rearrangement. Bare: In charge −1 the atoms ended in different forms in HSE06 and r²SCAN, so part of their difference is one of structure. Bare: In HSE06's charge 0, −1 and −3 the stack has rebonded well beyond the defect, and an atom over 5 Å away has moved by over 1 Å. Its energy and levels include that rearrangement. With the passivant: In HSE06 these atoms have left their sites in the clean stack, by up to 3.7 Å: in charge +2 and +1, Ga21, In23, Zn42, O76, O85, O196, O197, O209, O213 and O227; in charge −1, Ga21. The energies and levels of such a charge include that rearrangement. With the passivant: In charge −1 the atoms ended in different forms in HSE06 and r²SCAN, so part of their difference is one of structure. With the passivant: In HSE06's charge +2, +1 and −1 the stack has rebonded well beyond the defect, and an atom over 5 Å away has moved by over 1 Å. Its energy and levels include that rearrangement. With the passivant: In HSE06 the far atoms' potential fits the model of charge +2 and +1 poorly, so its correction is less sure.", "HISS": 3.04, "TASK": 1.07, "r²SCAN": 1.09}]}, {"quantity": "the level 0/−1 with the passivant, in eV over the valence edge of amorphous InGa₃Zn₂O₈", "methods_and_checks": ["Plane-wave PAW DFT, with waves that fade out about a cutoff of 510 eV and end at 561, the one k-point (¼, ¼, ¼) and 0.01 eV of Gaussian smearing. The meta-GGA r²SCAN and the screened hybrid HSE06 each relaxed all the atoms, at a fixed lattice. The learned potential PET-MAD proposed the forms. Each defect is in its lowest held charge, and a group such as OH is whole unless a note says otherwise. A layer's band edges are calculated apart, in the same functional on a k-mesh, and lined up by the potential at its inner atoms. They are the bulk material's, and lack a thin layer's confinement, though a monolayer's are those of the lone sheet. A crystal's have r²SCAN's shift from spin–orbit coupling, which nothing else has, and a glass's lie in the tails of its bands. Against 10 measured activation energies of H₂'s reaction with dangling bonds and of the H's loss, with zero-point terms, HSE06 was 0.35 eV off on average (16% of their size). That missed our marks, but beat predicting no change between like cases. The others' mean misses were: HISS 0.36 eV (17%), r²SCAN 0.39 eV (18%). At the Si and Ge of a channel, its barriers counted from H₂ in the gas were on average 0.33 eV too low (21%), and its energies to free an H atom 0.48 eV too high (18%). Some of the measured barriers count from H₂ dissolved in the oxide, which could move that first error by 0.1 eV (6%) either way. Those are all in Si, SiGe, SiC or SiO₂, and no other material's, passivant's or step's energy was checked. r²SCAN's anharmonic X–H stretches were on average 2.6% from 12 measured ones, some of them on free surfaces. That failed our check, as it did no better between like cases than predicting no change. Against 10 measured levels of dangling bonds at Si and SiC under SiO₂, HSE06 was 0.58 eV off on average (28% of the gap). That failed our check, as it did no better between like cases than predicting no change. On Si its +1/0 levels were on average 0.31 eV too low (28%), and its 0/−1 levels 0.13 eV too high (12%). On SiC those of a C adatom over a second-layer C, which may not be the measured centre, were 2.01 eV too high (62%). Against 46 measured levels of main-group defects in bulk crystals, placed in the middle of such stacks' channels, HSE06 gave a value for 43, and was 0.13 eV off on average (7% of the gap). That missed our marks, but beat predicting no change between like cases. Against 24 measured levels of transition metals placed likewise, HSE06 was 0.18 eV off on average (13% of the gap). That passed our check. Against 9 measured levels in insulators, which are less surely assigned, HSE06 gave a value for 7, and was 0.54 eV off on average (8% of the insulator's calculated gap), mostly too low. That missed our marks, but beat predicting no change between like cases. Against 36 measured valence offsets at insulators, HSE06 was 0.73 eV off on average (36% of their size), mostly too low. That missed our marks, but beat predicting no change between like cases. HSE06's isotropic hyperfine couplings were a median of 22% from 9 measured ones. That missed our marks, but beat predicting no change between like cases."], "members": [{"member": "H", "note": "In HSE06 these two charges are never the lowest together. In HSE06's charge +4 the passivant has left the defect's own atoms, and bonds to O90. In HSE06's charge +3 the passivant has left the defect's own atoms, and bonds to O90. In HSE06's charge +2 the passivant has left the defect's own atoms, and bonds to O90. In HSE06's charge +1 the passivant has left the defect's own atoms, and bonds to O237. Bare: In HSE06's charge +3, +2 and +1 a neighbouring O has moved into the vacant site and left its own, which makes another defect. So a level between such a charge and another joins two different defects. Bare: In HSE06 these atoms have left their sites in the clean stack, by up to 3.7 Å: in charge +3, O212, O227 and O235; in charge +2 and +1, O212; in charge 0, Ga21, In23, O76, O85, O196, O197, O209, O213 and O227; in charge −1, Ga21, In23, O85, O196, O197, O209, O213 and O227; in charge −3, Ga21. The energies and levels of such a charge include that rearrangement. Bare: In charge +2 and −1 the atoms ended in different forms in HSE06 and r²SCAN, so part of their difference is one of structure. Bare: In HSE06's charge +3, 0, −1 and −3 the stack has rebonded well beyond the defect, and an atom over 5 Å away has moved by over 1 Å. Its energy and levels include that rearrangement. With the passivant: In HSE06's charge +4, +3 and +2 a neighbouring O has moved into the vacant site and left its own, which makes another defect. So a level between such a charge and another joins two different defects. With the passivant: In HSE06 these atoms have left their sites in the clean stack, by up to 3.7 Å: in charge +4, +3 and +2, O212, O227 and O235; in charge +1, Ga21, In23, O76, O85, O196, O197, O209, O213 and O227; in charge 0 and −1, O227; in charge −2, Ga21. The energies and levels of such a charge include that rearrangement. With the passivant: In charge 0 and −1 the atoms ended in different forms in HSE06 and r²SCAN, so part of their difference is one of structure. With the passivant: In HSE06's charge +4, +3, +2, +1 and −2 the stack has rebonded well beyond the defect, and an atom over 5 Å away has moved by over 1 Å. Its energy and levels include that rearrangement. With the passivant: In HSE06 the far atoms' potential fits the model of charge +4 poorly, so its correction is less sure.", "HSE06": 2.57, "HISS": 3.15, "TASK": 1.22, "r²SCAN": 1.52}, {"member": "2 H", "note": "In HSE06 these two charges are never the lowest together. In HSE06's charge +2 the passivant has left the defect's own atoms, and bonds to O79 and O237. In HSE06's charge +1 the passivant has left the defect's own atoms, and bonds to O79 and O237. Bare: In HSE06's charge +3, +2 and +1 a neighbouring O has moved into the vacant site and left its own, which makes another defect. So a level between such a charge and another joins two different defects. Bare: In HSE06 these atoms have left their sites in the clean stack, by up to 3.7 Å: in charge +3 and +1, Zn51 and O212; in charge +2, O212; in charge 0, Ga21, In23, O76, O85, O196, O197, O209, O213 and O227; in charge −1, Ga21, In23, Zn51, O85, O196, O197, O209, O213 and O227; in charge −3, Ga21 and Zn51. The energies and levels of such a charge include that rearrangement. Bare: In charge −1 the atoms ended in different forms in HSE06 and r²SCAN, so part of their difference is one of structure. Bare: In HSE06's charge 0, −1 and −3 the stack has rebonded well beyond the defect, and an atom over 5 Å away has moved by over 1 Å. Its energy and levels include that rearrangement. With the passivant: In HSE06 these atoms have left their sites in the clean stack, by up to 3.7 Å: in charge +2 and +1, Ga21, In23, Zn42, O76, O85, O196, O197, O209, O213 and O227; in charge −1, Ga21. The energies and levels of such a charge include that rearrangement. With the passivant: In charge −1 the atoms ended in different forms in HSE06 and r²SCAN, so part of their difference is one of structure. With the passivant: In HSE06's charge +2, +1 and −1 the stack has rebonded well beyond the defect, and an atom over 5 Å away has moved by over 1 Å. Its energy and levels include that rearrangement. With the passivant: In HSE06 the far atoms' potential fits the model of charge +2 and +1 poorly, so its correction is less sure.", "r²SCAN": 0.42}]}]}